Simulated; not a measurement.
{"formula": "Ta2MoSeS5", "space_group": "Cm", "property": "phonon spectrum", "method": {"name": "harmonic phonons by finite displacements in r²SCAN+rVV10", "program": "Our DFT code for the forces and phonopy 4.13 for the interpolation, with our own scripts for the force constants and sums", "known_error": "In our tests of r²SCAN, 11 of 136 crystals with a measured structure had an imaginary mode, and in 7 crystals whose lowest mode was at 20i to 73i cm⁻¹, VASP's lay within 9 cm⁻¹ of it."}, "notes": ["The force constants are from frozen waves at 6 distinct wavevectors, on a superlattice that is at least 11 Å across.", "The electrons are smeared by 0.15 eV, which weakens any anomaly that comes from the Fermi surface.", "The zone's boundary is listed only where a wave doubles the cell.", "The k-points can move a metal's low modes far: in our tests a denser mesh raised one by half in one metal, and made a large imaginary one real in another.", "The spectrum is that of this magnetic state, and weak moments that the real metal lacks could hide an instability.", "The dispersion's lines are in the reciprocal axes of the conventional cell, and run from Γ up to the wave that doubles the primitive cell. A point with * is interpolated, which is least sure for the lowest branches, and can make a real mode imaginary.", "A negative frequency is an imaginary one.", "Wavevectors q are in the reciprocal axes of the conventional cell. After ≡ comes the shortest equivalent one.", "The values leave out spin–orbit coupling."], "caution": "Some of these results are doubtful; see the notes after them.", "values": {"has_imaginary_modes": true, "most_imaginary_frequency_cm-1": -79, "most_imaginary_at": "q = (1/2, 1/2, 1/2)", "highest_frequency_cm-1": 395, "optical_frequencies_at_gamma_cm-1": [111, 118, 127, 143, 155, 163, 189, 199, 230, 269, 280, 302, 308, 312, 319, 321, 326, 331, 338, 338, 341, 378, 381, 394], "frequencies_at_zone_boundary_cm-1": {"q = (1/2, 1/2, 1/2)": [-79, 73, 78, 83, 92, 99, 121, 128, 136, 187, 199, 239, 273, 282, 286, 295, 302, 304, 306, 315, 322, 328, 341, 348, 368, 381, 383], "q = (1/2, 1/2, 0)": [-75, 72, 77, 85, 90, 100, 120, 126, 134, 187, 199, 238, 272, 281, 287, 295, 300, 303, 306, 315, 317, 329, 340, 349, 363, 384, 386], "q = (0, 0, 1/2)": [24, 25, 47, 112, 118, 127, 141, 155, 162, 188, 197, 230, 267, 278, 303, 306, 312, 320, 322, 326, 332, 339, 339, 340, 379, 388, 394], "q = (1, 0, 1/2) ≡ (0, 1, 1/2)": [73, 76, 83, 88, 93, 104, 117, 128, 139, 190, 206, 236, 267, 281, 292, 296, 301, 302, 307, 316, 324, 331, 338, 347, 369, 383, 384], "q = (1, 0, 0) ≡ (0, 1, 0)": [73, 76, 83, 86, 92, 107, 116, 131, 142, 188, 208, 236, 267, 283, 292, 295, 300, 300, 307, 315, 324, 328, 329, 349, 364, 384, 388]}, "dispersion_cm-1": {"(ζ, 0, 0)": {"ζ = 0": [0, 0, 0, 111, 118, 127, 143, 155, 163, 189, 199, 230, 269, 280, 302, 308, 312, 319, 321, 326, 331, 338, 338, 341, 378, 381, 394], "ζ = 1/2*": [18, 22, 69, 86, 92, 95, 118, 127, 130, 188, 199, 238, 275, 280, 281, 296, 299, 306, 311, 320, 322, 327, 330, 348, 364, 385, 385], "ζ = 1": [73, 76, 83, 86, 92, 107, 116, 131, 142, 188, 208, 236, 267, 283, 292, 295, 300, 300, 307, 315, 324, 328, 329, 349, 364, 384, 388]}, "(0, ζ, 0)": {"ζ = 0": [0, 0, 0, 111, 118, 127, 143, 155, 163, 189, 199, 230, 269, 280, 302, 308, 312, 319, 321, 326, 331, 338, 338, 341, 378, 381, 394], "ζ = 1/2*": [33, 48, 71, 98, 105, 106, 134, 147, 156, 190, 203, 232, 277, 281, 286, 298, 309, 311, 317, 321, 325, 333, 335, 345, 371, 382, 391], "ζ = 1": [73, 76, 83, 86, 92, 107, 116, 131, 142, 188, 208, 236, 267, 283, 292, 295, 300, 300, 307, 315, 324, 328, 329, 349, 364, 384, 388]}, "(0, 0, ζ)": {"ζ = 0": [0, 0, 0, 111, 118, 127, 143, 155, 163, 189, 199, 230, 269, 280, 302, 308, 312, 319, 321, 326, 331, 338, 338, 341, 378, 381, 394], "ζ = 1/4*": [17, 17, 33, 111, 118, 127, 142, 155, 163, 189, 198, 230, 268, 279, 303, 307, 312, 320, 321, 326, 332, 338, 338, 341, 380, 383, 395], "ζ = 1/2": [24, 25, 47, 112, 118, 127, 141, 155, 162, 188, 197, 230, 267, 278, 303, 306, 312, 320, 322, 326, 332, 339, 339, 340, 379, 388, 394]}}, "density_of_states": {"bin_width_cm-1": 20, "percent_of_modes": [0, 2, 3, 5, 7, 4, 6, 4, 0, 5, 3, 3, 0, 5, 10, 13, 13, 4, 3, 8], "percent_imaginary": 1.3}, "mean_frequency_cm-1": null, "zero_point_energy_meV_per_atom": null, "vibrational_entropy_J_per_K_mol_atoms": null, "isochoric_heat_capacity_J_per_K_mol_atoms": null}, "structure": {"cell": {"a": 5.727, "b": 9.894, "c": 6.461, "beta": 107.04}, "sites": [["Ta", "4b", 0, 0.1681, 0], ["Mo", "2a", 0.4945, 0, 0.0013], ["Se", "2a", 0.9175, 0, 0.2773], ["S", "2a", 0.7462, 0, 0.7574], ["S", "4b", 0.2513, 0.1649, 0.7503], ["S", "4b", 0.4159, 0.1648, 0.2508]], "relaxed_in": "r²SCAN+rVV10", "starting_structure": "a calculated one, made by putting other elements into a structure from the Materials Project or the Crystallography Open Database and relaxing it with the learned potential PET-OMat"}, "ground_state": {"method": "r²SCAN+rVV10", "program": "our DFT code", "energy_above_hull_meV_per_atom": 18, "magnetic_order": "antiferromagnetic"}, "notes_on_the_results": {"notes": ["The imaginary modes weren't calculated again with more k-points, although too few can make one where the bands are steep.", "There are imaginary modes at 2 of the 6 wavevectors that were calculated. The lowest calculated mode is 79i cm⁻¹ at q = (1/2, 1/2, 1/2). It has 66% of its kinetic energy on Ta and 21% on Mo. So in r²SCAN the crystal would distort at 0 K, but that functional can invent such a mode in a magnetic metal. In our test it gave a stable ferromagnet (hcp Co) a mode of about 250i cm⁻¹ in two codes, where PBEsol has a real one at 266 cm⁻¹.", "The sums over the modes don't count as values, since they need every mode to be real. With every imaginary mode, which is 1.3% of all, taken as a real one of the same size, the sums over the zone give a mean frequency of 235 cm⁻¹, a zero-point energy of 43.7 meV per atom, and at 298 K an entropy of 27.6 and a heat capacity of 22.0 J/(K·mol of atoms). The lowest gap in the spectrum runs from 163 to 187 cm⁻¹.", "The forces are those of its calculated antiferromagnetic order at 0 K.", "The remaining notes are on the crystal's structure and ground state.", "The crystal's relaxation moved far from the starting structure.", "Only some starts reach its moments, and DFT often gives such a metal moments that the real one lacks, so this one's may not be real.", "Spin–orbit coupling takes the ground state's density of states at the Fermi level from 0.44 to 0.58 per eV per atom.", "Spin–orbit coupling takes the ground state's largest spin moment from 0.37 to 0.13 μB."]}, "run_times": {"this_property": ["Our DFT code, r²SCAN+rVV10 single point, 130 runs (spin-polarised): from 40 s (18 atoms, 192 k-points) to 4.1 min (36 atoms, 96 k-points) on 16 vCPUs, summing to 4.8 h.", "phonopy, phonon spectrum and thermal properties from given force constants (9 atoms): 2 s on 4 vCPUs (AMD EPYC).", "phonopy, phonon density of states from given force constants (9 atoms): 2 s on 4 vCPUs (AMD EPYC).", "phonopy, phonon dispersion from given force constants (9 atoms): 2 s on 4 vCPUs (AMD EPYC).", "Together these used 77 vCPU-hours."]}}